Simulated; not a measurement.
{"formula": "Zn3P2", "space_group": "P4_2/nmc", "property": "sound speeds, the Debye temperature, and rough estimates of the thermal conductivity", "method": {"name": "Christoffel's equation for sound, starting from the crystal as relaxed in vdW-DF2", "program": "VASP 6.6.1", "in_general": "The elastic constants, from strained cells in the ground state's own method, give the speeds and the Debye temperature. Cahill's model gives the conductivity of a glass, and Slack's formula a rough one for the crystal, with no scattering calculated and the anharmonicity guessed from Poisson's ratio. In our test on 51 measured crystals, with r²SCAN's elastic constants, Slack's was typically off by a factor of 2.6, either way. The ground state's own program gives the stresses. Our own scripts fit the elastic constants to them, and apply the published formulas."}, "caution": "Some of these results are doubtful; see the notes after them.", "values": {"longitudinal_sound_speed_of_a_polycrystal_in_km/s": null, "shear_sound_speed_of_a_polycrystal_in_km/s": null, "Debye_mean_of_the_sound_speeds_in_km/s": null, "highest_sound_speed_in_any_direction_in_km/s": null, "lowest_sound_speed_in_any_direction_in_km/s": null, "acoustic_impedance_of_a_polycrystal_in_MRayl": null, "Debye_temperature_from_the_elastic_constants_in_K": null, "least_lattice_thermal_conductivity_at_300_K_by_Cahill's_model_in_W/(m_K)": null, "lattice_thermal_conductivity_at_300_K_by_Slack's_formula_in_W/(m_K)": null}, "structure": {"origin_choice": 2, "cell": {"a": 8.396, "c": 12.106}, "sites": [["Zn", "8g", 0.25, 0.0459, 0.1481], ["Zn", "8g", 0.25, 0.5031, 0.4236], ["Zn", "8g", 0.25, 0.5434, 0.845], ["P", "4c", 0.75, 0.25, 0.0163], ["P", "4d", 0.25, 0.25, 0.5085], ["P", "8f", 0.0061, 0.9939, 0.25]], "relaxed_in": "vdW-DF2", "starting_structure": "a measured one from the Crystallography Open Database"}, "notes_on_the_results": {"notes": ["Sound, from the elastic constants by VASP's vdW-DF2: there are no speeds to give.", "Stiffness: a strain of about 1% moves atoms by up to 0.38 Å, too far for the stresses to be taken as linear in it, so there are no reliable elastic constants. The crystal is very soft along that motion, or unstable. Atoms of the site Zn2 move furthest, one of them roughly along a, under the strain ε₂ = −1%, ε₅ = +1.5% (x along a and y in the plane of a and b).", "A linear fit to the stresses all the same gives, in GPa, C₁₁ = 90.5, C₁₂ = 14.8, C₁₃ = 21.3, C₃₃ = 53.2, C₄₄ = 3.0, C₆₆ = 18.3 (atoms relaxed under strains of about 1%, x along a and y in the plane of a and b). Hill's mean of those gives a bulk modulus of 38.0 GPa and a shear modulus of 11.4 GPa. These numbers may be far off, and don't count as results."]}, "run_times": {"this_calculation": ["The learned potential PET-OMat, finite-difference Hessian to precondition DFT's relaxation, 4 runs (40 atoms): 13 to 18 s each on 4 vCPUs (Intel Xeon), summing to 64 s.", "VASP, vdW-DF2 relaxation in a fixed cell for the elastic constants, 4 runs (40 atoms, 64 k-points): from 31 min (5 steps) to 2.0 h (11 steps) on 32 vCPUs, summing to 4.7 h.", "Together these used 150 vCPU-hours."]}}